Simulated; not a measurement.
{"formula": "Sr2Pd3", "space_group": "Cmce", "property": "optical response and colour of a metal", "method": {"name": "r²SCAN", "program": "dft", "known_error": "In our tests on 21 metals, its reflectance near 633 nm missed the measured one by 4 percentage points in the median, but by 19 to 28 in copper, TiN and AuAl₂, and in an earlier test by 38 in VN."}, "notes": ["The spectrum is that of independent particles, without local fields or spin–orbit coupling. The free electrons' damping isn't calculated, but taken as 0.1 eV. The transitions between bands are smeared by 0.1 eV, and their lifetimes, which would smooth peaks and dips, are left out.", "A reflectance is a flat surface's at normal incidence, and the colour is that of its mirror reflection in daylight. They and ε are means over polarisations. The film is free-standing and has that mean ε, and the sunlight is AM1.5G. The sphere is far smaller than the wavelength, and a value for a range is a mean over photon energy.", "The lowest plasmon is taken as the first energy at which ε₁ rises through zero with an ε₂ under 2, or under 5 if that zero is sharp. The strongest peak of energy loss can lie far higher."], "structure": {"cell": {"a": 5.589, "b": 10.085, "c": 8.31}, "sites": [["Sr", "8f", 0, 0.155, 0.4039], ["Pd", "4a", 0, 0, 0], ["Pd", "8e", 0.25, 0.4026, 0.25]], "relaxed_in": "r²SCAN", "starting_structure": "a calculated one, made by putting other elements into a structure from the Materials Project or the Crystallography Open Database and relaxing it with the learned potential PET-OMat"}, "values": {"unscreened_plasma_energy_of_free_electrons_eV": 2.93, "least_unscreened_plasma_energy_over_polarisations_eV": 2.59, "polarisation_of_plasmon_and_onset": "along a", "lowest_plasmon_eV": 7.87, "interband_onset_eV": null, "reflectance_percent": {"450 nm": 45, "550 nm": 46, "633 nm": 45, "650 nm": 46}, "permittivity_at_633_nm": {"ε1": 1.7, "ε2": 12}, "interband_ε2": {"0.5 eV": 22, "0.75 eV": 21, "1 eV": 23, "1.25 eV": 27, "1.5 eV": 21, "2 eV": 12, "3 eV": 11, "5 eV": 4.8}, "colour_CIELAB": {"L*": 73, "a*": 0, "b*": 0, "C*": 1}, "sunlight_absorbed_by_an_opaque_piece_percent": 50, "daylight_through_a_10_nm_film_percent": 35, "width_of_hyperbolic_range_eV": 0.0, "absorption_of_a_small_sphere_in_water_um2_per_um3": {"400 to 700 nm": 18, "700 to 1350 nm": 5.7}, "mean_interband_ε2_from_800_to_2500_nm": 23}, "ground_state": {"method": "r²SCAN", "program": "dft", "energy_above_hull_meV_per_atom": 0, "magnetic_order": "none"}, "notes_on_the_results": {"notes": ["The free electrons' plasma energy is 2.93 eV (3.3 along a, 2.6 along b and 2.8 along c). The plasmon is given for light polarised along a, where the crystal conducts best. That polarisation's ε₁ first rises through zero at 0.59 eV, but with an ε₂ of 33 that is too damped to count as a plasmon. The lowest zero that is sharp, or has little loss, is the plasmon at 7.87 eV. By axis, the lowest plasmons are: 7.87 eV (a zero at 0.59 eV is too damped) along a, none under 8 eV (a zero at 0.68 eV is too damped) along b and 7.19 eV (a zero at 0.60 eV is too damped) along c.", "Up to 8 eV, the mean ε₂ of the transitions between bands has a local peak of 27 at 1.2 eV. For light polarised along a, the ε₂ of the transitions between bands is already over 1 at 0.3 eV, the lowest energy that is looked at, so no onset is given. A clear window, in which it stays under 1 just above the plasmon, is looked for only where the plasmon lies under 5 eV.", "At 633 nm, by axis, ε is −2.4 + 13i along a, 8.5 + 9.4i along b and −1.0 + 14i along c. Depending on the polarisation, it reflects 51% along a, 36% along b and 49% along c, a contrast of 15 points.", "The absorption of a small sphere of it in water has no strong, clear peak between 0.5 and 5 eV, but rises to 95 μm² per μm³ by 5 eV. The sphere's plasmon needs ε₁ near −3.5 and a small ε₂.", "From 0.96 eV to 3.91 eV, ε₁ is negative for one polarisation and positive for another, and that is the widest of several such stretches. But to count as hyperbolic it has to be larger in size than ε₂ in both, and no such range is 0.05 eV wide. Within that stretch it comes nearest at 1.60 eV, where ε is −9.5 + 18i along a, 6.8 + 7.6i along b and −7.6 + 25i along c."]}, "run_times": {"this_property": ["r²SCAN single point with independent-particle optics (10 atoms, 320 k-points, 160-point k-mesh for the optics, 192 bands, k·p interpolation between the k-points): 2.5 min on 4 vCPUs (AMD EPYC)."]}}